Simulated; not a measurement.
{"material": "amorphous GaScO₃ on GaN", "family": "amorphous insulators on GaN and silicon carbide", "design": {"channel": "GaN", "host": "Ga", "guest": "Sc", "share": 0.5, "nitrogen": 0}, "what": "one cell of amorphous GaScO₃", "formula": "Ga23Sc23O69", "method": "Quenched from the melt with the learned potential PET-MAD, which also gave the vibrations, and relaxed with its cell in r²SCAN (our DFT code). The gap with vibrations is from one snapshot, so its difference from the gap at rest is noisy. A gap is at Γ. It passes over one filled level for every 20 anions, and up to as many empty ones that are spread over fewer than ten atoms. The optical permittivity is from r²SCAN in VASP.", "check_against_measurements": {"summary": "Barriers for holes were compared with 18 photoemission values from three groups, mostly of simple oxides on GaN. A change of insulator within one group's values was 0.63 eV off, against 1.03 eV for predicting no change, but among the metal oxides alone it was hardly better than predicting no change. Barriers for electrons failed the same check (1.6 eV off, no better than no change), and oxynitrides, the interface's own dipole and the other properties are unchecked.", "properties": {"barrier for holes": {"bar": "missed, with an error in a change of 0.63 eV, where 0.5 was allowed and predicting no change gives 1.03", "least_change_taken_as_resolved": "0.65 eV"}}, "failed": {"barrier for electrons": "an error in a change of 1.63 eV, against a bar of 0.50 and 1.60 for predicting no change"}}, "known_limit": "Against 12 measured cases on GaN and SiC, ten of this method's conduction edges were within about 0.8 eV, as often high as low. MgO's was about 3 eV too low, and that of an oxide of Al and Ti 1.5 eV too high. So a change in the barrier for electrons between insulators was no better than predicting none.", "caveats": ["By our own rule, a cell is partly crystallised if its cations' strongest Bragg peak is over half a perfect crystal's. Glassy ones have 0.15 to 0.4 of it, and some lie between.", "The hybrid's gaps of these glasses can miss those of real films by about 2 eV either way. Silica's is 9.9 eV against a measured 8.9 (Afanas'ev and Stesmans, 2000), and MgO's barriers on GaN are 2.3 eV for holes and 0.1 for electrons, against a measured 1.2 and 2.8 (Supardan and colleagues, 2019)."], "quench_ps": 14.7, "partly_crystallised": false, "density_g_cm3": 4.293, "optical_permittivity_zz": 3.71, "gap_ev": {"r2scan": 3.743, "hse06": 4.841, "dielectric_dependent_pbe0": 5.772, "dielectric_dependent_pbe0_with_vibrations": 5.585}, "cations": {"Ga": {"anions_around": 4.478, "median_bond_angstrom": 1.878}, "Sc": {"anions_around": 5.739, "median_bond_angstrom": 2.093}}, "largest_force_left_ev_angstrom": 0.015, "structure_from_learned_potential": {"lattice_angstrom": [[11.317, 0.0, 0.0], [0.0, 11.317, 0.0], [0.0, 0.0, 11.317]], "sites_fractional": [["O", 0.292, 0.8252, 0.357], ["O", 0.6648, 0.548, 0.7839], ["O", 0.2632, 0.6152, 0.5737], ["O", 0.0841, 0.9179, 0.2463], ["Ga", 0.316, 0.0477, 0.7864], ["Ga", 0.658, 0.5637, 0.5009], ["Ga", 0.9359, 0.8953, 0.1607], ["Ga", 0.7049, 0.1382, 0.6647], ["O", 0.1973, 0.3862, 0.4332], ["Sc", 0.7449, 0.3973, 0.7208], ["O", 0.3755, 0.8424, 0.5822], ["Sc", 0.2402, 0.538, 0.2109], ["Sc", 0.2157, 0.7817, 0.7048], ["O", 0.8649, 0.0394, 0.1754], ["Ga", 0.791, 0.6004, 0.8802], ["Sc", 0.8143, 0.9289, 0.8531], ["Ga", 0.5642, 0.6745, 0.7465], ["O", 0.7076, 0.07, 0.8104], ["O", 0.948, 0.3307, 0.4279], ["Ga", 0.1065, 0.7186, 0.0037], ["O", 0.2342, 0.1267, 0.3766], ["Ga", 0.9905, 0.4574, 0.0995], ["O", 0.0726, 0.3111, 0.8891], ["Ga", 0.1505, 0.5429, 0.4792], ["O", 0.5568, 0.4606, 0.4065], ["O", 0.0074, 0.8509, 0.0192], ["Ga", 0.1568, 0.7743, 0.2847], ["Sc", 0.3885, 0.4003, 0.4406], ["O", 0.6121, 0.2731, 0.7016], ["O", 0.1436, 0.4016, 0.1332], ["O", 0.3367, 0.0506, 0.1933], ["O", 0.194, 0.699, 0.1407], ["O", 0.5598, 0.3394, 0.9949], ["Ga", 0.4343, 0.3648, 0.0912], ["O", 0.8959, 0.5053, 0.7781], ["O", 0.7571, 0.3042, 0.8908], ["O", 0.7402, 0.6059, 0.3568], ["O", 0.1351, 0.879, 0.5612], ["O", 0.038, 0.1432, 0.5383], ["Sc", 0.0343, 0.9964, 0.643], ["Sc", 0.5249, 0.568, 0.2499], ["Sc", 0.5885, 0.2018, 0.8825], ["O", 0.436, 0.3015, 0.2488], ["Sc", 0.6927, 0.7848, 0.3184], ["O", 0.2797, 0.031, 0.9474], ["O", 0.3147, 0.0888, 0.6241], ["O", 0.9555, 0.0511, 0.8646], ["O", 0.4442, 0.9961, 0.4011], ["Sc", 0.8878, 0.4983, 0.4223], ["O", 0.7389, 0.9294, 0.011], ["Sc", 0.0811, 0.4915, 0.8291], ["Ga", 0.4975, 0.9168, 0.6647], ["Sc", 0.3896, 0.779, 0.9207], ["O", 0.6286, 0.8271, 0.6966], ["O", 0.7613, 0.4435, 0.5451], ["O", 0.429, 0.1698, 0.8123], ["O", 0.5627, 0.0551, 0.6045], ["O", 0.8555, 0.7701, 0.2235], ["Sc", 0.28, 0.9709, 0.4919], ["Ga", 0.3836, 0.1044, 0.0426], ["O", 0.8734, 0.9226, 0.6616], ["Sc", 0.6135, 0.3085, 0.3137], ["O", 0.7493, 0.2383, 0.1913], ["Ga", 0.8924, 0.2233, 0.5328], ["O", 0.6475, 0.6766, 0.1582], ["O", 0.8608, 0.2463, 0.6924], ["O", 0.3964, 0.5191, 0.1235], ["O", 0.0896, 0.6653, 0.7421], ["Sc", 0.4441, 0.2247, 0.64], ["O", 0.0436, 0.1843, 0.2791], ["O", 0.1592, 0.9678, 0.7661], ["O", 0.3212, 0.2589, 0.0345], ["Sc", 0.7271, 0.3697, 0.0591], ["Ga", 0.6081, 0.0431, 0.4416], ["O", 0.3937, 0.6629, 0.7688], ["O", 0.635, 0.4386, 0.1948], ["Ga", 0.1065, 0.2464, 0.4189], ["O", 0.4357, 0.8311, 0.0823], ["O", 0.3959, 0.3992, 0.6177], ["O", 0.6144, 0.9105, 0.2167], ["O", 0.5923, 0.127, 0.3012], ["Ga", 0.3354, 0.5245, 0.701], ["Ga", 0.9119, 0.1966, 0.1874], ["Sc", 0.1086, 0.9812, 0.9386], ["Ga", 0.4049, 0.1473, 0.3256], ["Ga", 0.7968, 0.6112, 0.1847], ["Ga", 0.7532, 0.8399, 0.5903], ["O", 0.922, 0.3081, 0.063], ["O", 0.003, 0.5509, 0.5428], ["O", 0.5658, 0.7324, 0.9053], ["Sc", 0.4338, 0.8825, 0.2522], ["Ga", 0.1587, 0.2732, 0.0252], ["O", 0.5451, 0.0999, 0.0336], ["O", 0.1085, 0.1195, 0.072], ["Sc", 0.614, 0.8121, 0.0509], ["O", 0.4612, 0.2375, 0.4588], ["O", 0.9139, 0.5066, 0.2339], ["O", 0.2427, 0.4637, 0.8113], ["O", 0.4112, 0.9115, 0.8006], ["O", 0.5352, 0.6353, 0.5791], ["Ga", 0.1597, 0.0719, 0.2278], ["Sc", 0.3971, 0.7006, 0.4703], ["O", 0.6976, 0.9045, 0.4511], ["O", 0.0416, 0.5702, 0.9869], ["O", 0.8416, 0.7429, 0.8262], ["Sc", 0.9277, 0.6543, 0.6766], ["O", 0.3555, 0.5588, 0.3495], ["O", 0.5164, 0.7356, 0.3412], ["Sc", 0.9166, 0.2256, 0.8709], ["Sc", 0.6809, 0.0599, 0.1473], ["O", 0.1216, 0.6239, 0.3398], ["O", 0.7908, 0.6862, 0.5632], ["O", 0.8045, 0.5374, 0.0292], ["O", 0.2101, 0.7883, 0.9016], ["O", 0.7499, 0.146, 0.5053]]}, "structure_after_r2scan": {"lattice_angstrom": [[11.205, -0.004, -0.171], [-0.004, 11.135, 0.115], [-0.171, 0.115, 11.604]], "sites_fractional": [["O", 0.2886, 0.8243, 0.3551], ["O", 0.6676, 0.5542, 0.7923], ["O", 0.2658, 0.6089, 0.566], ["O", 0.0779, 0.9188, 0.2356], ["Ga", 0.3064, 0.0565, 0.7822], ["Ga", 0.6613, 0.5649, 0.5023], ["Ga", 0.9069, 0.8925, 0.13], ["Ga", 0.713, 0.1299, 0.6752], ["O", 0.1957, 0.3828, 0.4269], ["Sc", 0.741, 0.398, 0.7254], ["O", 0.3801, 0.8343, 0.5712], ["Sc", 0.2417, 0.5387, 0.2075], ["Sc", 0.2339, 0.7592, 0.6984], ["O", 0.8589, 0.0441, 0.1689], ["Ga", 0.8068, 0.6024, 0.876], ["Sc", 0.8157, 0.9255, 0.8572], ["Ga", 0.5587, 0.6774, 0.7566], ["O", 0.6998, 0.0648, 0.8225], ["O", 0.9369, 0.3259, 0.4204], ["Ga", 0.1063, 0.7192, 0.9975], ["O", 0.2316, 0.1215, 0.3759], ["Ga", 0.9889, 0.4593, 0.0957], ["O", 0.0732, 0.3113, 0.8981], ["Ga", 0.1524, 0.5417, 0.4679], ["O", 0.5629, 0.457, 0.4063], ["O", 0.0086, 0.8504, 0.0134], ["Ga", 0.1542, 0.7768, 0.2719], ["Sc", 0.3905, 0.395, 0.436], ["O", 0.6139, 0.2682, 0.7065], ["O", 0.1445, 0.4016, 0.133], ["O", 0.3399, 0.0507, 0.198], ["O", 0.1965, 0.7018, 0.1333], ["O", 0.5579, 0.3337, 0.999], ["Ga", 0.4377, 0.3635, 0.0959], ["O", 0.9003, 0.4962, 0.7804], ["O", 0.7529, 0.3074, 0.8934], ["O", 0.7405, 0.6038, 0.3591], ["O", 0.1425, 0.8868, 0.5925], ["O", 0.034, 0.1464, 0.5341], ["Sc", 0.0343, 0.0099, 0.6498], ["Sc", 0.526, 0.5687, 0.252], ["Sc", 0.5864, 0.1995, 0.8837], ["O", 0.4334, 0.3021, 0.2528], ["Sc", 0.702, 0.7873, 0.3276], ["O", 0.2992, 0.9994, 0.9529], ["O", 0.3196, 0.0841, 0.6172], ["O", 0.9417, 0.0524, 0.8922], ["O", 0.4459, 0.9954, 0.4052], ["Sc", 0.8874, 0.4978, 0.4127], ["O", 0.7655, 0.8928, 0.0201], ["Sc", 0.0906, 0.4863, 0.8294], ["Ga", 0.4901, 0.9156, 0.6628], ["Sc", 0.3745, 0.8147, 0.9313], ["O", 0.625, 0.8264, 0.6991], ["O", 0.7719, 0.452, 0.5564], ["O", 0.425, 0.1683, 0.8094], ["O", 0.5661, 0.0527, 0.6109], ["O", 0.8593, 0.7685, 0.226], ["Sc", 0.2785, 0.9675, 0.4919], ["Ga", 0.3849, 0.0952, 0.0486], ["O", 0.858, 0.9551, 0.6679], ["Sc", 0.6173, 0.3097, 0.315], ["O", 0.748, 0.2455, 0.1954], ["Ga", 0.8867, 0.2296, 0.5375], ["O", 0.6458, 0.6751, 0.1598], ["O", 0.8613, 0.2394, 0.6972], ["O", 0.3961, 0.5185, 0.1249], ["O", 0.0957, 0.6476, 0.7309], ["Sc", 0.4486, 0.2177, 0.6366], ["O", 0.0456, 0.188, 0.2716], ["O", 0.1418, 0.0487, 0.783], ["O", 0.327, 0.2539, 0.034], ["Sc", 0.7242, 0.3752, 0.0585], ["Ga", 0.6074, 0.0502, 0.4509], ["O", 0.3907, 0.6556, 0.7602], ["O", 0.6292, 0.4378, 0.1919], ["Ga", 0.1013, 0.2434, 0.4134], ["O", 0.432, 0.8342, 0.0938], ["O", 0.3997, 0.3929, 0.6086], ["O", 0.6207, 0.909, 0.2183], ["O", 0.5943, 0.1269, 0.3051], ["Ga", 0.3392, 0.5123, 0.694], ["Ga", 0.9084, 0.2006, 0.1876], ["Sc", 0.1095, 0.9903, 0.9455], ["Ga", 0.4018, 0.146, 0.328], ["Ga", 0.7991, 0.617, 0.1794], ["Ga", 0.7516, 0.8483, 0.5985], ["O", 0.9177, 0.3096, 0.062], ["O", 0.0054, 0.55, 0.5294], ["O", 0.5465, 0.7548, 0.9054], ["Sc", 0.4366, 0.8825, 0.2594], ["Ga", 0.164, 0.2752, 0.0296], ["O", 0.5489, 0.0871, 0.0335], ["O", 0.1217, 0.1176, 0.072], ["Sc", 0.6093, 0.8127, 0.0562], ["O", 0.4659, 0.2315, 0.4586], ["O", 0.9114, 0.5033, 0.2278], ["O", 0.2494, 0.4456, 0.8005], ["O", 0.3797, 0.9043, 0.7757], ["O", 0.539, 0.6301, 0.5801], ["Ga", 0.1575, 0.0669, 0.2286], ["Sc", 0.4033, 0.6947, 0.4679], ["O", 0.6978, 0.9093, 0.4556], ["O", 0.044, 0.5679, 0.9811], ["O", 0.8542, 0.7434, 0.8107], ["Sc", 0.931, 0.6378, 0.6655], ["O", 0.3584, 0.5566, 0.3465], ["O", 0.523, 0.7351, 0.3442], ["Sc", 0.9147, 0.2284, 0.8792], ["Sc", 0.6757, 0.0689, 0.1622], ["O", 0.1228, 0.6228, 0.3294], ["O", 0.7987, 0.7007, 0.5578], ["O", 0.8068, 0.5455, 0.0262], ["O", 0.1986, 0.7895, 0.8865], ["O", 0.7401, 0.1567, 0.5132]]}, "run_times": ["r²SCAN and HSE06 on the channel's crystal in our DFT code (4 atoms): 11 s on 16 vCPUs (Intel Xeon).", "melt, quench and vibrations of the glass with PET-MAD, 6 runs (115 atoms): 1,742 to 2,979 s each on 4 vCPUs (AMD EPYC, Intel Xeon).", "r²SCAN relaxation of the glass in our DFT code, 6 runs (115 atoms): 110 to 466 s each on 16 vCPUs (AMD EPYC, Intel Xeon).", "levels of the glass in our DFT code, once with HSE06 and twice with dielectric-dependent PBE0, 6 runs (115 atoms): 327 to 579 s each on 16 vCPUs (AMD EPYC).", "melt and quench of the insulator on the channel with PET-MAD, 10 runs (297 atoms): 629 to 1,609 s each on 16 vCPUs (AMD EPYC, Intel Xeon).", "r²SCAN relaxation of the stack in our DFT code, 10 runs (387 atoms): 337 to 1,281 s each on 16 vCPUs (Intel Xeon)."]}